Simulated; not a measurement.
{"formula": "Mn2Sc2O7", "space_group": "Fd-3m", "property": "barrier to an ion's migration", "of": {"ion": "Sc", "charge": 3, "mechanism": "vacancy", "path": "the easiest"}, "method": {"name": "r²SCAN+U (U = 1.7 eV on Mn) in a supercell, on paths from nudged elastic bands in the learned potential PET-OMat", "program": "The DFT code, with UPET 0.3.1 and ASE 3.30 for the paths", "known_error": ""}, "notes": ["The barrier is the least energy, above the lowest form of one isolated vacancy, at which the hops that were found join into an endless path. The energy to make the vacancy, its binding to other defects, and zero-point motion are left out.", "The supercell has 88 atoms and repeats every 9.6 Å, with the crystal's lattice held. The vacancy is made by removing Sc³⁺, against a uniform background charge, so no polaron goes with it. A real vacancy may take a lower charge than that.", "The potential's own figures and the size corrections come from structures that the learned potential PET-OMat relaxed and DFT didn't. The potential was trained on PBE, and has no notion of charge.", "Each energy has its own size correction, for the strain between the defect and its periodic copies, which the potential finds in a cell of 176 atoms. By a sum over point charges, the charge's interaction with its copies makes the barrier too high by about 0.8 eV divided by the static permittivity, which wasn't calculated.", "The search follows a limited number of forms and hops, and can miss a lower path.", "Fixed settings of the search for hops, unless a run says otherwise: BFGS relaxes the defect's forms to 0.015 eV/Å or for 150 steps, whichever comes first. Each hop is first relaxed halfway along, in up to 5 of the roomiest ways past the atoms in between. Only hops that may bear on a barrier, and a few more, get a band, by one of those ways. Another way gets one only if its middle lies below that band's top, so a lower way can be missed. A band starts with 5 to 9 images between its ends, and has springs of 1 eV/Å² and the improved tangent. FIRE moves it to 0.3 eV/Å or for 25 steps, and then, with its top image climbing and looser limits for the others, to 0.04 eV/Å or for 80 steps. A band that passes a resting place is split there. A top image that hasn't settled is then moved on its own, by BFGS. A hop is given up if its ends relax to other places, if over 0.12 eV/Å is left on its top image, or if an atom jumps over 2.2 Å between images. In a larger cell BFGS relaxes each form and saddle to 0.01 eV/Å or for 110 steps, with a saddle kept from moving along its unstable mode, or along its band if none is found. It counts as lost there if its fastest atom's distance to one of its 4 nearest neighbours changes by over 0.3 Å. Any band still running 120 minutes into the search is stopped, and so is any relaxation at 180 minutes.", "Fixed settings of the denser bands in PET-OMat: up to 12 hops that still have no saddle, and may decide the easiest path or the barrier that was asked for, get such bands from two starts, and keep the lower. Those have 7 to 35 images between their ends, whatever number the run has set, and springs of 5 eV/Å². FIRE moves them whole for up to 250 steps, and only then do their top images climb, by BFGS. They are given up 220 minutes into the search, and in this potential the search's other two limits on time are 180 minutes longer than usual.", "Fixed settings of DFT's correction of a hop: it takes up to 10 quasi-Newton steps, which start from the potential's force constants and move no atom over 0.2 Å. They end once the next is predicted to change the energy by under 0.02 eV, or 0.06 after the last that is allowed, and that change is added. A saddle whose first forces reach 0.15 eV/Å (rms) is also tested by a step off it, if any step is left.", "The remaining notes are on the crystal's structure and ground state.", "In our tests on oxides, the gap in r²SCAN with a U missed measured ones by 0.5 eV on average, and was about as often too wide as too narrow.", "r²SCAN+U can choose the wrong magnetic order, or give one to a crystal that really has none."], "caution": "Some of these results are doubtful; see the notes after them.", "values": {"barrier_eV": 2.19, "path_crosses_the_crystal": "in all three directions", "hops_calculated_in_DFT": [{"between": "two Sc sites", "length_Å": 3.39, "direction": "along ⟨110⟩", "saddle_above_the_lowest_form_eV": 2.19}], "neighbours_of_the_moving_ion": {"at_the_limiting_saddle": "4 O at 1.91 to 2.10 Å, 3 more O at 2.45 to 2.50 Å and 3 Mn at 2.63 to 2.95 Å", "nearest_other_atom_there": "Sc at 2.89 Å", "nearest_O_there_had_they_not_moved": "1.66 to 2.05 Å", "nearest_O_when_it_is_on_its_lattice_site": "8 at 2.08 to 2.32 Å"}, "size_correction_in_the_barrier_eV": -0.08, "by_the_learned_potential_alone": {"barrier_eV": 2.43, "energies_along_the_limiting_hop_without_size_correction_eV": [0.0, 0.42, 2.05, 2.5, 2.51, 2.5, 1.93, 0.35, 0.0], "limiting_hop_bows_by_Å": 1.0}}, "structure": {"origin_choice": 2, "cell": {"a": 9.59}, "sites": [["Mn", "16c", 0, 0, 0], ["Sc", "16d", 0.5, 0.5, 0.5], ["O", "8b", 0.375, 0.375, 0.375], ["O", "48f", 0.3351, 0.125, 0.125]], "relaxed_in": "r²SCAN+U (U = 1.7 eV on Mn)", "starting_structure": "a calculated one from the Materials Project"}, "ground_state": {"method": "r²SCAN+U", "program": "dft", "energy_above_hull_meV_per_atom": 0, "magnetic_order": "ferromagnetic"}, "notes_on_the_results": {"notes": ["The supercell's net moment is 48.0 μB with the vacancy at rest, and 48.0 at the saddle. Each was started from one pattern of spins, and other states of the spins or orbitals, which weren't searched, could shift the barrier.", "On the potential's vacancy and saddle, r²SCAN+U found forces of 0.17 eV/Å (rms). Relaxing them in r²SCAN+U moved atoms by up to 0.10 Å. That took 1 step for the vacancy and 1 step for the saddle.", "To the potential this lattice is squeezed, with a mean pressure of 7.6 GPa, which can shift its own values. PET-OMat learned the oxides and fluorides of Mn with a Hubbard U. PET-OMat takes no spins as input, and learned mostly from parallel ones.", "In the supercell the potential has 2.51 eV for the saddle that limits its own easiest path, and on the same structures, with no atom moved, a second potential, MACE-MPA-0, has 2.59 eV."]}, "run_times": {"this_property": ["The learned potential PET-OMat, relaxations and nudged elastic bands for a vacancy's hops, then single points of the smaller cell in MACE-MPA-0 (87 atoms, at least 1 path, minima and saddles relaxed again with 175 atoms): 3.0 min on 16 vCPUs (AMD EPYC).", "The learned potential PET-OMat, finite-difference Hessian to precondition DFT's steps, 2 runs (87 atoms): 86 to 87 s each on 4 vCPUs (AMD EPYC).", "r²SCAN+U single point, 5 runs (87 atoms, 1 k-point, spin-polarised, charged cell): 46 to 55 s each on 4 vCPUs (AMD EPYC), summing to 4.2 min.", "Together these used 76 vCPU-minutes."]}}